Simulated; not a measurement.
{"series": "Hf(CH3O)(MeCp)2(CH3)* → Hf(CH3O)(MeCp)(CH3)* + (MeCp)* (MeCp is methylcyclopentadienyl, C6H7), on the clean faces of conductors", "what_changes": "the face", "about": "These values are gathered from the members' own records, and the series may have further members that aren't given here. A pair of members is compared in the methods that have both. The methods disagree on it if two put it in opposite orders, each by more than any stated margin, and it's otherwise too close to tell if one is within that margin. Signs are counted likewise. A percentage is null where the mean size is within the margin. Agreement between methods doesn't show that they're right.", "quantities": [{"quantity": "the reaction's energy, in eV", "methods_and_checks": ["Plane-wave PAW DFT. rev-vdW-DF2 made the structures and vibrations, from starts that learned potentials proposed, and r²SCAN+rVV10, optB88-vdW and RPBE are single points on those structures. optB88-vdW is close kin to rev-vdW-DF2, so their agreement shows little, and RPBE has no dispersion, so it binds large fragments too weakly. A star marks what is adsorbed. Each fragment is alone in its cell on a clean face, where a film that grows is crowded and rough. Energies are electronic, with no zero-point energy unless they say so. Against 9 binding energies of H, O and small molecules on Ru, Rh and Ir, derived from measurements, the mean absolute error was 0.33 eV (29% of the mean size) in rev-vdW-DF2, 0.49 (43%) in r²SCAN+rVV10, 0.33 (29%) in optB88-vdW and 0.29 (25%) in RPBE. In rev-vdW-DF2, all of them were too strong. RPBE's error is mostly that of NH₃ and two alkanes, which it binds too weakly or not at all. In rev-vdW-DF2, 7 differences between them of over 0.2 eV (0.61 on average) were 25% off, and 100% had the right sign. So rev-vdW-DF2 missed our pass mark (0.2 eV and 25%, with differences under 50% off and 85% right in sign). Trends between faces are barely tested. No measured case had a halogen, a precursor or a large ligand, or was on Mo or a compound. In all 26 whole reactions that were checked against tabulated enthalpies (of metal halides, carbonyls and RuO₄), all four methods put the way from the gaseous precursor to the film too far uphill, by a mean 1.6 to 1.9 eV a molecule (47% to 57% of the mean size). Their spread doesn't show this error, and how it's shared among the steps is unknown."], "members": [{"member": "HfN(100)", "rev-vdW-DF2": -0.88, "r²SCAN+rVV10": -0.96, "optB88-vdW": -0.91, "RPBE": -0.95}, {"member": "HfSi(210)", "rev-vdW-DF2": -1.18, "r²SCAN+rVV10": -1.12, "optB88-vdW": -1.06, "RPBE": -1.05}], "agreement": {"margin": 0.05, "all methods but RPBE": {"on_each_member's_sign": {"agree": 2, "disagree": 0}, "on_each_pair's_order": {"agree": 1, "disagree": 0}}, "all methods": {"on_each_member's_sign": {"agree": 2, "disagree": 0}, "on_each_pair's_order": {"agree": 1, "disagree": 0}}, "r²SCAN+rVV10 against rev-vdW-DF2": {"on_each_member's_sign": {"agree": 2, "disagree": 0}, "on_each_pair's_order": {"agree": 1, "disagree": 0}, "mean_difference": -0.01, "mean_absolute_difference_as_percent_of_the_mean_size": 6.8, "mean_absolute_difference_in_changes_between_members_as_percent_of_their_mean_size": 46.7}, "optB88-vdW against rev-vdW-DF2": {"on_each_member's_sign": {"agree": 2, "disagree": 0}, "on_each_pair's_order": {"agree": 1, "disagree": 0}, "mean_difference": 0.045, "mean_absolute_difference_as_percent_of_the_mean_size": 7.3, "mean_absolute_difference_in_changes_between_members_as_percent_of_their_mean_size": 50.0}, "RPBE against rev-vdW-DF2": {"on_each_member's_sign": {"agree": 2, "disagree": 0}, "on_each_pair's_order": {"agree": 1, "disagree": 0}, "mean_difference": 0.03, "mean_absolute_difference_as_percent_of_the_mean_size": 9.7, "mean_absolute_difference_in_changes_between_members_as_percent_of_their_mean_size": 66.7}}}, {"quantity": "the barrier, as the rise from the reactants to the highest of them, the top and the products, in eV", "methods_and_checks": ["Plane-wave PAW DFT. rev-vdW-DF2 made the structures and vibrations, from starts that learned potentials proposed, and r²SCAN+rVV10, optB88-vdW and RPBE are single points on those structures. optB88-vdW is close kin to rev-vdW-DF2, so their agreement shows little, and RPBE has no dispersion, so it binds large fragments too weakly. A star marks what is adsorbed. Each fragment is alone in its cell on a clean face, where a film that grows is crowded and rough. Energies are electronic, with no zero-point energy unless they say so. Against 15 barriers of small molecules on Ru, Rh, Ir and NiAl, derived from measurements (three are those of functionals that match molecular beams, one of them RPBE), the mean absolute error was 0.41 eV (46% of the mean size) in rev-vdW-DF2, 0.50 (55%) in r²SCAN+rVV10, 0.35 (39%) in optB88-vdW and 0.16 (18%) in RPBE. On average rev-vdW-DF2 put the 7 from the gas 0.56 eV (77%) too low, the 5 splittings on the surface 0.29 eV (31%) too low and the 3 recombinations 0.28 eV (22%) too high. In rev-vdW-DF2, 29 differences between them of over 0.2 eV (0.87 on average) were 58% off, and 86% had the right sign. So rev-vdW-DF2 missed our pass mark (0.2 eV and 25%, with differences under 50% off and 85% right in sign). RPBE met it. Trends between faces are barely tested. No measured case had a halogen, a precursor or a large ligand, or was on Mo or a silicide. In all 26 whole reactions that were checked against tabulated enthalpies (of metal halides, carbonyls and RuO₄), all four methods put the way from the gaseous precursor to the film too far uphill, by a mean 1.6 to 1.9 eV a molecule (47% to 57% of the mean size). Their spread doesn't show this error, and how it's shared among the steps is unknown."], "members": [{"member": "HfN(100)", "note": "On the lowest proposed path DFT couldn't converge this step's saddle, so the barrier is only an estimate, which may be too high or too low.", "rev-vdW-DF2": 0.37, "r²SCAN+rVV10": 0.3, "optB88-vdW": 0.3, "RPBE": 0.24}, {"member": "HfSi(210)", "rev-vdW-DF2": 0.99, "r²SCAN+rVV10": 1.06, "optB88-vdW": 0.94, "RPBE": 1.01}], "agreement": {"margin": 0.05, "all methods but RPBE": {"on_each_member's_sign": {"agree": 2, "disagree": 0}, "on_each_pair's_order": {"agree": 1, "disagree": 0}}, "all methods": {"on_each_member's_sign": {"agree": 2, "disagree": 0}, "on_each_pair's_order": {"agree": 1, "disagree": 0}}, "r²SCAN+rVV10 against rev-vdW-DF2": {"on_each_member's_sign": {"agree": 2, "disagree": 0}, "on_each_pair's_order": {"agree": 1, "disagree": 0}, "mean_difference": 0.0, "mean_absolute_difference_as_percent_of_the_mean_size": 10.3, "mean_absolute_difference_in_changes_between_members_as_percent_of_their_mean_size": 22.6}, "optB88-vdW against rev-vdW-DF2": {"on_each_member's_sign": {"agree": 2, "disagree": 0}, "on_each_pair's_order": {"agree": 1, "disagree": 0}, "mean_difference": -0.06, "mean_absolute_difference_as_percent_of_the_mean_size": 8.8, "mean_absolute_difference_in_changes_between_members_as_percent_of_their_mean_size": 3.2}, "RPBE against rev-vdW-DF2": {"on_each_member's_sign": {"agree": 2, "disagree": 0}, "on_each_pair's_order": {"agree": 1, "disagree": 0}, "mean_difference": -0.055, "mean_absolute_difference_as_percent_of_the_mean_size": 11.0, "mean_absolute_difference_in_changes_between_members_as_percent_of_their_mean_size": 24.2}}}]}